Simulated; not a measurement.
{"formula": "MgIr3(SO4)6", "space_group": "R3", "property": "electric field gradients and quadrupole couplings", "method": {"name": "r²SCAN", "program": "dft", "known_error": "These runs use the DFT code's usual PAW data, as the ground state did."}, "notes": ["The gradients are for atoms at rest. Vzz is the tensor's principal value of largest size. A coupling is the size of eQVzz/h, for the isotope's tabulated quadrupole moment Q (Stone, IAEA, INDC(NDS)-0833, 2021). A site's number counts its element's sites in the structure's order.", "Spin–orbit coupling is left out, which can move the gradients at and beside Ir. In our tests it moved some heavy elements' by next to nothing, and Bi's in Bi₂Se₃ by over half.", "The gradients are those of the magnetic state, whose order, uneven filling of the orbitals or slight distortion can give a site a gradient or an asymmetry that the structure's symmetry forbids. Where it makes a site's atoms differ, the largest is given. An NQR line leaves out the hyperfine field of that order, which would split it.", "The gradient at Ir depends on how its open d shell is filled, which spin–orbit coupling, left out here, can change. In our tests on four salts of Fe with nearly degenerate d orbitals, the splittings were mostly 1.6 to 3 times too large.", "The remaining notes are on the crystal's structure and ground state.", "Without a U, r²SCAN can turn an insulating oxide or halide with moments into a metal.", "r²SCAN can give a metal moments that are too large, or that the real one lacks, and can choose the wrong order."], "caution": "Some of these results are doubtful; see the notes after them.", "values": {"sites": {"Mg": {"Vzz_1e21_V_per_m2": -0.56, "asymmetry": 0.0, "isotope": "25Mg", "quadrupole_coupling_size_MHz": 2.69, "highest_NQR_line_MHz": 0.806}, "Ir1": {"Vzz_1e21_V_per_m2": 2.14, "asymmetry": 0.0, "Vzz_axis": "along c", "isotope": "191Ir", "quadrupole_coupling_size_MHz": 42.3, "highest_NQR_line_MHz": 21.2}, "Ir2": {"Vzz_1e21_V_per_m2": 20.0, "asymmetry": 0.0, "Vzz_axis": "along c", "isotope": "191Ir", "quadrupole_coupling_size_MHz": 394, "highest_NQR_line_MHz": 197}, "Ir3": {"Vzz_1e21_V_per_m2": 9.23, "asymmetry": 0.0, "Vzz_axis": "along c", "isotope": "191Ir", "quadrupole_coupling_size_MHz": 182, "highest_NQR_line_MHz": 91.0}, "S1": {"Vzz_1e21_V_per_m2": -3.19, "asymmetry": 0.84, "isotope": "33S", "quadrupole_coupling_size_MHz": 5.36, "highest_NQR_line_MHz": 2.98}, "S2": {"Vzz_1e21_V_per_m2": 2.19, "asymmetry": 0.93, "isotope": "33S", "quadrupole_coupling_size_MHz": 3.67, "highest_NQR_line_MHz": 2.08}, "O1": {"Vzz_1e21_V_per_m2": 13.0, "asymmetry": 0.06, "isotope": "17O", "quadrupole_coupling_size_MHz": 8.08, "highest_NQR_line_MHz": 2.42}, "O2": {"Vzz_1e21_V_per_m2": 12.8, "asymmetry": 0.1, "isotope": "17O", "quadrupole_coupling_size_MHz": 7.95, "highest_NQR_line_MHz": 2.38}, "O3": {"Vzz_1e21_V_per_m2": 15.2, "asymmetry": 0.43, "isotope": "17O", "quadrupole_coupling_size_MHz": 9.4, "highest_NQR_line_MHz": 2.72}, "O4": {"Vzz_1e21_V_per_m2": 15.2, "asymmetry": 0.36, "isotope": "17O", "quadrupole_coupling_size_MHz": 9.39, "highest_NQR_line_MHz": 2.75}, "O5": {"Vzz_1e21_V_per_m2": 16.1, "asymmetry": 0.29, "isotope": "17O", "quadrupole_coupling_size_MHz": 9.98, "highest_NQR_line_MHz": 2.94}, "O6": {"Vzz_1e21_V_per_m2": 15.1, "asymmetry": 0.52, "isotope": "17O", "quadrupole_coupling_size_MHz": 9.38, "highest_NQR_line_MHz": 2.68}, "O7": {"Vzz_1e21_V_per_m2": 15.1, "asymmetry": 0.48, "isotope": "17O", "quadrupole_coupling_size_MHz": 9.32, "highest_NQR_line_MHz": 2.68}, "O8": {"Vzz_1e21_V_per_m2": 15.6, "asymmetry": 0.29, "isotope": "17O", "quadrupole_coupling_size_MHz": 9.66, "highest_NQR_line_MHz": 2.85}}}, "structure": {"cell": {"a": 8.137, "c": 22.335}, "sites": [["Mg", "3a", 0, 0, 0.0001], ["Ir", "3a", 0, 0, 0.2063], ["Ir", "3a", 0, 0, 0.5128], ["Ir", "3a", 0, 0, 0.714], ["S", "9b", 0.0006, 0.2966, 0.6075], ["S", "9b", 0.043, 0.6683, 0.7764], ["O", "9b", 0.0102, 0.8041, 0.0545], ["O", "9b", 0.0558, 0.2218, 0.9443], ["O", "9b", 0.0947, 0.2355, 0.5613], ["O", "9b", 0.0955, 0.535, 0.9259], ["O", "9b", 0.1184, 0.4555, 0.333], ["O", "9b", 0.1685, 0.7185, 0.4372], ["O", "9b", 0.1866, 0.7627, 0.8253], ["O", "9b", 0.1967, 0.762, 0.1267]], "relaxed_in": "r²SCAN", "starting_structure": "a guess, made by putting other elements into another crystal's structure, and relaxing or resizing it with learned potentials"}, "ground_state": {"method": "r²SCAN", "program": "dft", "energy_above_hull_meV_per_atom": 0, "magnetic_order": "ferromagnetic"}, "notes_on_the_results": {"notes": ["By Löwdin's projections in the DFT code, Ir1's d orbitals hold 7.18 electrons, and dxy + dx²−y² − (dxz + dyz)/2 − dz² is −0.02, with z along the axis of Vzz; Ir2's d orbitals hold 7.05 electrons, and dxy + dx²−y² − (dxz + dyz)/2 − dz² is +0.22, with z along the axis of Vzz; Ir3's d orbitals hold 7.15 electrons, and dxy + dx²−y² − (dxz + dyz)/2 − dz² is +0.12, with z along the axis of Vzz. These counts move charge from anions to cations, so they compare only between sites with like neighbours, and to about 0.03 electron. A positive imbalance makes Vzz more positive, but uneven p orbitals, which aren't counted, often outweigh it.", "The gradient at Ir1, Ir2 and Ir3 is less sure than the known error says.", "At Mg, S1, S2, O1, O2, O3, O4, O5, O6, O7 and O8, a coarser mesh of k-points may change the gradient by up to a quarter, or by 0.04 × 10²¹ V/m² where it is small.", "Where the asymmetry is near 1, Vzz's sign and axis say little.", "The remaining notes are on the crystal's structure and ground state.", "The Ir ions lie on a symmetry axis and, by a rough count from the net moment, may have their d level partly filled. Uniform strains that split it led to no clearly lower state, but no run started from a Jahn–Teller distortion that alternates from ion to ion. So r²SCAN could have missed a gap that needs such a distortion, or an order of the orbitals or charges.", "The ground state's Fermi level lies less than 0.1 eV below a gap of about 2.4 eV, with 1 hole between them for every 34 atoms. A functional without exact exchange, or a high symmetry, can spread out a carrier that the real crystal traps."]}, "run_times": {"this_property": ["r²SCAN single point with electric field gradients (34 atoms, 320 k-points, spin-polarised): 5.0 min on 16 vCPUs (Intel Xeon).", "r²SCAN single point with electric field gradients on a coarser k-mesh as a check (34 atoms, 5×5×5 k-mesh, spin-polarised): 1.7 min on 16 vCPUs (Intel Xeon).", "r²SCAN single point (34 atoms, 6×6×6 k-mesh, spin-polarised): 2.9 min on 16 vCPUs (AMD EPYC).", "Together these used 2.5 vCPU-hours."]}}